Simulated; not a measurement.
{"formula": "BaLaNi2Sb2", "space_group": "P-3m1", "property": "Mössbauer parameters", "of": {"nucleus": "121Sb"}, "method": {"name": "r²SCAN+rVV10", "program": "dft", "known_error": "In our tests its isomer shifts missed 16 measured ones by 0.5 mm/s on average, and its quadrupole couplings missed 83 measured ones of various elements, three of them Sb's, by 10% in the median."}, "notes": ["The parameters are for atoms at rest. Velocities are for the γ ray of 37.13 keV. The coupling is eQVzz, for the ground level's tabulated quadrupole moment Q of −543 mb (Stone, IAEA, INDC(NDS)-0833, 2021).", "The isomer shift is against InSb, from the density at the nucleus by a straight line that is fitted to the measured shifts of 16 sites. In our tests that line put InSb itself at +0.47 mm/s, and not at zero. How well it ranks similar crystals hasn't been tested.", "Spin–orbit coupling is left out, which can move the gradients at and beside Sb. In our tests it moved some heavy elements' by next to nothing, and Bi's in Bi₂Se₃ by over half."], "structure": {"cell": {"a": 4.381, "c": 9.239}, "sites": [["Ba", "1a", 0, 0, 0], ["La", "1b", 0, 0, 0.5], ["Ni", "2d", "1/3", "2/3", 0.2808], ["Sb", "2d", "1/3", "2/3", 0.7348]], "relaxed_in": "r²SCAN+rVV10", "starting_structure": "a calculated one from the Alexandria database"}, "values": {"sites": {"Sb": {"isomer_shift_mm_per_s": 1.9, "quadrupole_coupling_mm_per_s": 3.16, "Vzz_1e21_V_per_m2": -7.2, "asymmetry": 0, "Vzz_axis": "along c"}}}, "ground_state": {"method": "r²SCAN+rVV10", "program": "dft", "energy_above_hull_meV_per_atom": 74, "magnetic_order": "none"}, "notes_on_the_results": {"notes": ["By Löwdin's projections, Sb's valence shell holds 1.52 s and 3.88 p electrons, of which the p orbital along the axis of Vzz holds 1.36 electrons, and the two across it 1.26 each on average. These counts move charge from anions to cations, so they compare only between sites with like neighbours, and to about 0.03 electron. In our tests an imbalance of under 0.2 electron followed the gradient poorly. In a few test crystals an s electron was worth about −19 mm/s of shift, and a p electron +1."]}, "run_times": {"this_property": ["r²SCAN+rVV10 single point with electric field gradients, 2 runs (6 atoms): 15 s (1,575 k-points) and 21 s (3,087 k-points) on 16 vCPUs (AMD EPYC).", "r²SCAN+rVV10 single point (6 atoms, 726 k-points): 25 s on 4 vCPUs (AMD EPYC).", "Together these used 11 vCPU-minutes."]}}